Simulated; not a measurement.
{"formula": "TiV3Se8", "space_group": "R-3m", "property": "band gap", "method": {"name": "HSE06, without phonons or spin–orbit coupling", "program": "dft", "known_error": "In our tests HSE06 left no gap in two magnets that are measured to have one of about 1 eV or more."}, "notes": ["The calculation keeps the crystal's symmetry, so it could miss a gap that needs orbitals or charges to order, or atoms to pair.", "The remaining notes are on the crystal's structure and ground state.", "Without a U, r²SCAN+rVV10 can turn an insulating sulfide or selenide with moments into a metal, as r²SCAN did GaV₄S₈ in our tests, though most such metals had no gap in HSE06 either.", "r²SCAN+rVV10 can give a metal moments that are too large, or that the real one lacks, and can choose the wrong order."], "caution": "The crystal's structure or ground state is in some doubt; see the notes after the results.", "values": {"band_gap_eV": 0.0}, "structure": {"cell": {"a": 6.841, "c": 18.95}, "sites": [["Ti", "3a", 0, 0, 0], ["V", "9e", 0.5, 0, 0], ["Se", "6c", 0, 0, 0.2529], ["Se", "18h", 0.1653, 0.8347, 0.5846]], "relaxed_in": "r²SCAN+rVV10", "starting_structure": "a calculated one from the Alexandria database"}, "ground_state": {"method": "r²SCAN+rVV10", "program": "dft", "energy_above_hull_meV_per_atom": 16, "band_gap_eV": 0.0, "magnetic_order": "ferromagnetic", "kind_of_order_is_decided_in_this_method": false}, "notes_on_the_results": {"notes": ["Neither spin has a gap at the Fermi level in HSE06.", "The remaining notes are on the crystal's structure and ground state.", "The magnetic order is undecided, since the lowest states are too close to rank with confidence."]}, "run_times": {"this_property": ["HSE06 single point with band energies, 2 runs (12 atoms, 4×4×4 k-mesh, bands at 4 k-points, spin-polarised): 1.9 to 2.0 min each on 16 vCPUs (AMD EPYC).", "PBEsol+U single point, 6 runs (12 atoms, 16 k-points, spin-polarised): 8 to 19 s each on 4 vCPUs (AMD EPYC), summing to 74 s.", "PBEsol+U search for the lowest filling of the orbitals (12 atoms, 16 k-points, spin-polarised, light settings): 85 s on 4 vCPUs (AMD EPYC).", "Together these used 73 vCPU-minutes."]}}